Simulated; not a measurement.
{"formula": "Zr3Pt4Si4", "space_group": "Immm", "property": "plasma frequency and Fermi velocity", "method": {"name": "r²SCAN", "program": "The DFT code and BoltzTraP2 26.3.1", "known_error": "In our tests on 28 metals, its plasma frequencies missed the measured ones by 13% in the median and were mostly too high, most of all in the magnets Fe and FeSn, at 1.7 and 2.6 times the measured."}, "notes": ["BoltzTraP2 interpolated the bands from 11197 irreducible k-points. The sums over the Fermi surface are at 300 K, without spin–orbit coupling. The plasma frequency is Drude's, unscreened. All electrons are taken to have one mean free path λ, which isn't calculated. Correlations that make electrons heavier are left out."], "values": {"plasma_frequency_eV": 1.65, "rms_fermi_velocity_1e5_m_per_s": 3.21, "resistivity_times_mean_free_path_1e-16_ohm_m2": 70.7, "lowest_plasma_frequency_eV": 1.39, "highest_plasma_frequency_eV": 1.8, "resistivity_times_mean_free_path_along_best_axis_1e-16_ohm_m2": 63.6, "resistivity_times_mean_free_path_along_worst_axis_1e-16_ohm_m2": 87.3}, "structure": {"cell": {"a": 4.026, "b": 6.802, "c": 13.052}, "sites": [["Zr", "2a", 0, 0, 0], ["Zr", "4j", 0.5, 0, 0.3796], ["Pt", "8l", 0, 0.2942, 0.3273], ["Si", "4h", 0, 0.1852, 0.5], ["Si", "4i", 0, 0, 0.2134]], "relaxed_in": "r²SCAN", "starting_structure": "a calculated one from the Alexandria database"}, "ground_state": {"method": "r²SCAN", "program": "dft", "energy_above_hull_meV_per_atom": 40, "magnetic_order": "none"}, "notes_on_the_results": {"notes": ["The plasma frequency is 1.80 eV along a, 1.74 along b and 1.39 along c, with a root mean square of 1.65. On their own k-mesh, these sums have 0.17 states per eV and atom at the Fermi level.", "The resistivity times λ is 63.6 × 10⁻¹⁶ Ω m² along b, 65.4 along a and 87.3 along c, with a harmonic mean of 70.7."]}, "run_times": {"this_property": ["r²SCAN single point with band energies, 20 runs (11 atoms, 240 k-points): from 9 s (bands at 77 k-points) to 36 s (bands at 1,400 k-points) on 16 vCPUs (AMD EPYC), summing to 8.1 min.", "BoltzTraP2, band interpolation and Boltzmann transport, 4 runs (11 atoms): from 3 s (4 bands, 77 irreducible k-points) to 10 s (5 bands, 1,483 irreducible k-points) on 4 vCPUs (Intel Xeon), summing to 19 s.", "BoltzTraP2, band interpolation and Boltzmann transport, 2 runs (11 atoms, 5 bands): 50 s (4,063 irreducible k-points) and 7.3 min (11,197 irreducible k-points) on 32 vCPUs (AMD EPYC).", "Together these used 6.5 vCPU-hours."]}}